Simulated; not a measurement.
{"formula": "BaMg3Pt2", "space_group": "C2/m", "property": "orbital make-up of the electronic states", "method": {"name": "r²SCAN, with Löwdin's projections of the states", "program": "our DFT code", "known_error": "In our tests on 61 crystals, our DFT code and VASP agreed within 0.05 eV on a centre and 1 point on a share nine times in ten, but another choice of orbitals often changes a share by 10 to 60% of itself, and typically moves a centre by 0.1 eV, or by 0.3 for an early metal's d and 0.7 for a metal's p."}, "notes": ["Our DFT code projects the states on free atoms' orbitals, made orthogonal by Löwdin's method, and our own script averages over energy, so counts and shares are approximate.", "A shell's centre is the mean energy of the middle 80% of its filled states, over all its element's atoms, and its marks are the means around their 10% and 90% points. Its count includes its share of the bonds, so a formally empty shell has one too.", "Energies are from the Fermi level, and states are counted down to −12 eV, or −17 for Ba 5p. A shell may have gaps between its marks, so its centre is a mean and needn't be a level. Weight in a distant band can pull a mark far out, and the centre too.", "Densities of states are of both spins, and are converged to about 5%, except beside narrow peaks and in dips. Those at the Fermi level are averaged over about 0.1 eV, so beside a steep edge they take in its tail.", "The empty d shell of Ba is projected on for the shares, and not for the counts.", "The d shell of Ba is wide enough to take in part of the neighbours' states, so its weight at the Fermi level can be too high.", "These states are calculated without spin–orbit coupling, which would split Ba 5p and Pt 5d."], "caution": "Some of these results are doubtful; see the notes after them.", "values": {"filled_shells": {"Ba 5p": {"electrons_per_atom": 6.0, "centre_eV": -13.65, "lower_mark_eV": -13.8, "upper_mark_eV": -13.5}, "Pt 5d": {"electrons_per_atom": 9.5, "centre_eV": -3.06, "lower_mark_eV": -4.0, "upper_mark_eV": -2.4}}, "states_at_the_fermi_level_per_eV_per_atom": 0.39, "mean_states_per_eV_per_atom_in_ranges_from_the_fermi_level": {"−1.5 to 0 eV": 0.31, "−0.3 to 0 eV": 0.35, "0 to 0.3 eV": 0.4, "0 to 1.5 eV": 0.51}, "shares_at_the_fermi_level_percent": {"Ba 5d": 25, "Pt 5d": 12, "the rest": 63}, "states_at_the_fermi_level_per_eV_per_atom_of_its_element": {"Ba 5d": 0.58, "Pt 5d": 0.14}}, "structure": {"cell": {"a": 17.83, "b": 4.338, "c": 10.979, "beta": 105.61}, "sites": [["Ba", "2a", 0, 0, 0], ["Ba", "4i", 0.1558, 0, 0.711], ["Mg", "2d", 0, 0.5, 0.5], ["Mg", "4i", 0.0506, 0, 0.3422], ["Mg", "4i", 0.2185, 0, 0.4028], ["Mg", "4i", 0.321, 0, 0.0248], ["Mg", "4i", 0.3692, 0, 0.7842], ["Pt", "4i", 0.1958, 0, 0.1384], ["Pt", "4i", 0.3638, 0, 0.5473], ["Pt", "4i", 0.4733, 0, 0.2245]], "relaxed_in": "r²SCAN", "starting_structure": "a calculated one from the Alexandria database"}, "ground_state": {"method": "r²SCAN", "program": "our DFT code", "energy_above_hull_meV_per_atom": 28, "magnetic_order": "none"}, "notes_on_the_results": {"notes": ["Within 1.5 eV of the Fermi level the density of states, per eV and atom and averaged over about 0.1 eV, is highest (0.61) at +1.45 eV. Within 1.5 eV of the Fermi level it is lowest (0.26) at −1.25 eV.", "The rest of the states lies in shells that aren't named, such as most elements' outer s, or in no orbital, as between the atoms. At the Fermi level it is so large that the named shells are a poor description. Most metals' empty p shells aren't projected on, so their neighbours' counts and shares take in part of that weight."]}, "run_times": {"this_property": ["Our DFT code, r²SCAN single point with density of states, 2 runs (18 atoms, 324 k-points, 1,792-point k-mesh for the density of states): 2.5 to 2.6 min each on 16 vCPUs (AMD EPYC).", "Of these, the runs added for the analysis of the shells (methods run: r²SCAN) used 42 vCPU-minutes.", "Of these, the runs added for the analysis of the Fermi level (methods run: r²SCAN) used 39 vCPU-minutes.", "A calculation may also rest on runs that weren't added for it."]}}